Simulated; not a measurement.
{"formula": "Sr(BrO3)2·H2O", "space_group": "C2/c", "property": "lattice thermal conductivity", "of": {"temperature_K": 600}, "method": {"name": "the phonons' Boltzmann equation by relaxation times, with three-phonon and isotope scattering, and wave-like tunnelling between branches, on forces from r²SCAN", "program": "The DFT code and phono3py 4.13, with our own scripts for the force constants", "known_error": "In our tests near 300 K, some in PBEsol, crystals that were too anharmonic for this method or had imaginary modes came out at 0.3 to 4 times the measured value."}, "notes": ["The crystal is taken as perfectly ordered, and any mixing of its elements on one kind of site, as in a solid solution, would usually lower the conductivity, and greatly if their masses differ widely.", "Hydrogen's zero-point motion is large, and its effect on the force constants is left out. An element's sites are numbered in the order in which the structure lists them.", "Wavevectors q are in the reciprocal axes of the conventional cell.", "The remaining notes are on the crystal's structure and ground state.", "The gap in r²SCAN is typically 20 to 30% too narrow, by our tests."], "caution": "Some of these results are doubtful; see the notes after them.", "values": {"conductivity_W_per_m_K": null}, "structure": {"cell": {"a": 12.748, "b": 7.612, "c": 8.877, "beta": 132.76}, "sites": [["Sr", "4e", 0, 0.1512, 0.25], ["H", "8f", 0.0331, 0.2511, 0.8645], ["Br", "8f", 0.1931, 0.4748, 0.6978], ["O", "4e", 0, 0.8224, 0.25], ["O", "8f", 0.0953, 0.3407, 0.1051], ["O", "8f", 0.1415, 0.0456, 0.6217], ["O", "8f", 0.1893, 0.4121, 0.5143]], "relaxed_in": "r²SCAN", "starting_structure": "a calculated one from the Materials Project"}, "ground_state": {"method": "r²SCAN", "program": "dft", "energy_above_hull_meV_per_atom": 89, "magnetic_order": "none"}, "notes_on_the_results": {"notes": ["The conductivity isn't settled, since the fitted force constants give imaginary phonons, among them one of 18i cm⁻¹ at q = (0, 1/2, 0) (in the Brillouin zone of C2/c), with 62% of its kinetic energy on O (39% on O1), 22% on Br and 15% on Sr, so the crystal may be unstable at 0 K in this method, though the error from the fit or the k-points can be as large in a soft mode.", "With the imaginary modes simply left out, phono3py gives 0.71 W/(m K) at 600 K, as a mean over directions, with principal values from 0.54 to 0.94. That is by relaxation times and tunnelling, and without four-phonon scattering. It may be far off, and counts as no value. In our test in DFT, five real crystals with modes of up to 110i cm⁻¹ came out at 0.3 to 1.9 times their measured conductivities.", "Its harmonic spectrum, by frozen waves, leaves it unsettled whether any mode is imaginary. The lowest came out at 17i cm⁻¹ at q = (0, 1/2, 0)."]}, "run_times": {"this_property": ["Drawing of randomly displaced supercells: 3 s on 4 vCPUs (AMD EPYC).", "r²SCAN single point, 62 runs: from 7 s (72 atoms, 4 k-points) to 20 s (120 atoms, 6 k-points) on 16 vCPUs (AMD EPYC), summing to 10 min.", "r²SCAN single point, 12 runs: from 13 s (96 atoms, 1 k-point) to 24 s (120 atoms, 1 k-point) on 4 vCPUs (AMD EPYC), summing to 3.4 min.", "r²SCAN DFPT permittivity and Born charges with their ground state (24 atoms, 3×3×3 k-mesh, further k-points of its own for the field's response): 16 s on 16 vCPUs (AMD EPYC).", "phono3py, harmonic phonons, after a fit of force constants to given forces (24 atoms, 210 q-points): 3.9 min on 16 vCPUs (AMD EPYC).", "phono3py, phonon Boltzmann transport by relaxation times with three-phonon scattering, after a fit of force constants to given forces (24 atoms, 210 q-points): 6.3 min on 16 vCPUs (AMD EPYC).", "Together these used 5.8 vCPU-hours."]}}